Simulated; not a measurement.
{"formula": "Ba3In2P4", "space_group": "C2/c", "property": "point defect", "of": {"defect": "interstitial In"}, "method": {"name": "HSE06 supercell at one k-point, with the atoms held where r²SCAN+rVV10 left them after a search in PBEsol, and corrected for its size", "program": "VASP 6.6.1, with our DFT code for the band gap and the permittivities, and pydefect 0.10.1 for the correction"}, "notes": ["Charges from +3 to −1 were calculated, in a supercell of 54 atoms whose images lie 10.9 Å apart. There, at one mean-value k-point, away from Γ, VASP relaxed 13 defect structures with PBEsol, and then, with r²SCAN+rVV10, the best at each charge that the defect held. A relaxation stops, often at its first step in the second functional, once it is predicted to gain under 4 meV more in the first or 8 meV in the second, and that gain is counted. One that runs out of steps may have up to 50 meV left. The size correction (after Kumagai and Oba) uses a static permittivity of 16 to 21 by axis.", "Each charge's spin was chosen at a k-point that splits degenerate levels, and in PBEsol unless another came close there, so a higher one may be the true one. Only its likeliest places were calculated, so a lower one may have been missed. Only the nearest neighbours are listed, so longer bonds may be left out.", "The remaining notes are on the crystal's structure and ground state.", "The gap in r²SCAN+rVV10 is typically 20 to 30% too narrow, by our tests."], "caution": "Some of these results are doubtful; see the notes after them.", "structure": {"cell": {"a": 14.012, "b": 10.871, "c": 7.07, "beta": 90.14}, "sites": [["Ba", "4e", 0, 0.0989, 0.25], ["Ba", "8f", 0.1225, 0.3705, 0.5438], ["In", "8f", 0.2037, 0.1224, 0.9158], ["P", "8f", 0.1162, 0.3253, 0.027], ["P", "8f", 0.1581, 0.0854, 0.568]], "relaxed_in": "r²SCAN+rVV10", "starting_structure": "a calculated one from the Materials Project"}, "values": {"host_band_gap_eV": 1.82, "stable_charges": [3, 1, 0, -1], "further_charges_may_be_stable": true, "transition_levels": [{"charges": "+3/+1", "above_valence_band_eV": 0.73, "below_conduction_band_eV": 1.09}, {"charges": "+1/0", "above_valence_band_eV": 1.48, "below_conduction_band_eV": 0.34}, {"charges": "0/-1", "above_valence_band_eV": 1.66, "below_conduction_band_eV": 0.16}]}, "ground_state": {"method": "r²SCAN+rVV10", "program": "our DFT code", "energy_above_hull_meV_per_atom": 0, "magnetic_order": "none"}, "notes_on_the_results": {"notes": ["VASP then ran HSE06 on five of the defect's structures and on the perfect cell, with the atoms held. Those are the states that were stable in r²SCAN or might become so, and the hybrid hasn't tested any other charge. The valence-band top is the perfect cell's highest level, moved by r²SCAN's step from its k-point to the true top, and the gap of 1.8 eV is HSE06's by our DFT code.", "As the Fermi level rises through the gap, the defect's charge goes from +3 to +1, then 0, then −1. (+3/+1) lies 0.73 eV above the valence-band top and 1.09 eV below the conduction-band bottom. It takes more than one electron at once, but there the charge +2 lies 0.03 eV higher, so near that a negative U isn't shown. (+1/0) lies 1.48 eV above the valence-band top and 0.34 eV below the conduction-band bottom. (0/−1) lies 1.66 eV above the valence-band top and 0.16 eV below the conduction-band bottom.", "Counting from the valence-band top, the study from r²SCAN+rVV10's energies, in the same gap, has (+3/+1) at 0.66 eV; (+1/0) at 1.40 eV; (0/−1) at 1.60 eV.", "At a charge of +3, it has 4 P at 2.60 to 2.67 Å. At a charge of +1, it has 4 P at 2.81 to 2.90 Å, 3 Ba at 3.25 to 3.41 Å and 2 In at 3.30 Å. At a charge of 0, with one unpaired electron, it has 4 P at 2.76 to 3.04 Å, 1 In at 3.14 Å and 3 Ba at 3.28 Å. At a charge of −1, it has 2 P at 2.69 to 2.80 Å, 1 In at 2.87 Å and 2 Ba at 3.20 to 3.27 Å.", "The charge 0 is stable by only 0.09 eV, which is within this method's error, so it may not be stable at all.", "The remaining notes are on the crystal's structure and ground state.", "Learned potentials relaxed some other structures of this formula and put them higher, and DFT didn't calculate them, so one may still be lower."], "on_the_method": {"known_error": "This sort of defect wasn't checked systematically, but donors' levels deeper than 0.1 eV were 0.3 eV from measured ones on average, and anion vacancies' 0.5 eV."}}, "run_times": {"this_property": ["Our DFT code, r²SCAN single point (18 atoms, 24 k-points): 9 s on 4 vCPUs (AMD EPYC).", "Our DFT code, r²SCAN single point (18 atoms, 90 k-points): 9 s on 16 vCPUs (AMD EPYC).", "Our DFT code, r²SCAN single point with band energies, 3 runs (18 atoms, 24 k-points): from 9 s (bands at 15 k-points) to 17 s (bands at 58 k-points) on 16 vCPUs (AMD EPYC), summing to 36 s.", "Our DFT code, HSE06 single point with band energies (18 atoms, 30 k-points, bands at 3 k-points): 4.6 min on 32 vCPUs (AMD EPYC).", "Our DFT code, r²SCAN single point with band energies (18 atoms, 36 k-points, bands at 4 k-points): 23 s on 4 vCPUs (AMD EPYC).", "Our DFT code, r²SCAN DFPT Γ-point phonons, permittivity and Born charges with their ground state (18 atoms, 30 k-points, further k-points of its own for the field's response): 2.4 min on 16 vCPUs (AMD EPYC).", "pydefect, finite-size charge corrections, 20 runs: 2 to 3 s each on 4 vCPUs, summing to 46 s.", "Its runs, timed or not, include those on the perfect crystal, and the semilocal search for the defect's structures."]}}